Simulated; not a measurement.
{"formula": "C2H18MnN2O12S2", "space_group": "P-1", "property": "orbital make-up of the electronic states", "method": {"name": "r²SCAN+U+rVV10 (U = 1.7 eV on Mn), with Löwdin's projections of the states", "program": "our DFT code", "known_error": "In our tests on eleven compounds of Cr to Ni, VASP's U, which acts on other orbitals than our DFT code's, gave the d states 1 to 9 points more of the valence edge, in one made the lowest empty state another band's, and moved the d states' centre up by up to 0.4 eV and the anion's p down by up to 0.6 in the five where those were compared, while another choice of orbitals often changes a share by 10 to 60% of itself."}, "notes": ["Our DFT code projects the states on free atoms' orbitals, made orthogonal by Löwdin's method, and our own script averages over energy, so counts and shares are approximate.", "A shell's centre is the mean energy of the middle 80% of its filled states, over all its element's atoms, and its marks are the means around their 10% and 90% points. Its count includes its share of the bonds, so a formally empty shell has one too.", "Energies are from the valence-band top, and states are counted down to −12 eV. A shell may have gaps between its marks, so its centre is a mean and needn't be a level. Weight in a distant band can pull a mark far out, and the centre too.", "The U lowers the filled states of the shell that it acts on and raises the empty ones, so these figures depend on its size.", "The shares of the highest filled and the lowest empty state are means over any states that are degenerate with them. Those within 0.3 eV can differ, since a flatter band nearby can outweigh that state.", "The remaining notes are on the crystal's structure and ground state.", "In our tests on oxides of divalent Mn or Ni, the gap in r²SCAN with a U was mostly too narrow, by up to 1.8 eV.", "r²SCAN+U+rVV10 can choose the wrong magnetic order, or give one to a crystal that really has none."], "caution": "Some of these results are doubtful; see the notes after them.", "structure": {"cell": {"a": 6.812, "b": 7.032, "c": 7.256, "alpha": 75.01, "beta": 70.68, "gamma": 78.77}, "sites": [["N", "2i", 0.3185, 0.4953, 0.7588], ["H", "2i", 0.0421, 0.7441, 0.3564], ["H", "2i", 0.1667, 0.6167, 0.1968], ["H", "2i", 0.1969, 0.594, 0.7205], ["H", "2i", 0.254, 0.9602, 0.616], ["H", "2i", 0.257, 0.38, 0.8739], ["H", "2i", 0.3642, 0.3352, 0.5391], ["H", "2i", 0.4111, 0.9452, 0.734], ["H", "2i", 0.4037, 0.5663, 0.8083], ["H", "2i", 0.4185, 0.6894, 0.3705], ["Mn", "1a", 0, 0, 0], ["C", "2i", 0.4568, 0.4153, 0.5839], ["S", "2i", 0.2075, 0.2195, 0.2513], ["O", "2i", 0.0006, 0.7376, 0.607], ["O", "2i", 0.0687, 0.7373, 0.2166], ["O", "2i", 0.1779, 0.1823, 0.0689], ["O", "2i", 0.2659, 0.9261, 0.7519], ["O", "2i", 0.3261, 0.3931, 0.1866], ["O", "2i", 0.3258, 0.0439, 0.3449]], "relaxed_in": "r²SCAN+U+rVV10 (U = 1.7 eV on Mn)", "starting_structure": "a measured one from the Crystallography Open Database"}, "values": {"filled_shells": {"N 2p": {"electrons_per_atom": 3.9, "centre_eV": -7.93, "lower_mark_eV": -10.0, "upper_mark_eV": -4.8}, "H 1s": {"electrons_per_atom": 0.5, "centre_eV": -7.4, "lower_mark_eV": -10.2, "upper_mark_eV": -4.1}, "Mn 3d": {"electrons_per_atom": 5.2, "centre_eV": -1.7, "lower_mark_eV": -4.7, "upper_mark_eV": -0.1}, "C 2p": {"electrons_per_atom": 2.9, "centre_eV": -6.02, "lower_mark_eV": -9.6, "upper_mark_eV": -3.7}, "S 3p": {"electrons_per_atom": 1.2, "centre_eV": -6.95, "lower_mark_eV": -8.2, "upper_mark_eV": -4.7}, "O 2p": {"electrons_per_atom": 5.0, "centre_eV": -4.12, "lower_mark_eV": -8.1, "upper_mark_eV": -1.5}}, "shares_within_0.3_eV_of_the_valence_band_top_percent": {"Mn 3d": 62, "O 2p": 32, "the rest": 5}, "shares_within_0.3_eV_of_the_conduction_band_bottom_percent": {"H 1s": 36, "C 2p": 4, "O 2p": 2, "N 2p": 1, "Mn 3d": 1, "the rest": 55}, "shares_of_the_highest_filled_state_percent": {"Mn 3d": 57, "O 2p": 38, "the rest": 4}, "shares_of_the_lowest_empty_state_percent": {"H 1s": 36, "C 2p": 3, "O 2p": 1, "N 2p": 1, "the rest": 58}, "other_spins_edge_below_the_valence_band_top_eV": 1.27, "other_spins_edge_above_the_conduction_band_bottom_eV": 0.14, "top_and_bottom_have_opposite_spins": false}, "ground_state": {"method": "r²SCAN+U+rVV10", "program": "our DFT code", "energy_above_hull_meV_per_atom": 47, "magnetic_order": "ferromagnetic", "kind_of_order_is_decided_in_this_method": false}, "notes_on_the_results": {"notes": ["What a shell has below the lowest energy that is counted, as in the 2s bands of N, O and F, is left out, so its count can be short. That limit may run through a band here, so the marks and centres of N 2p and H 1s may depend on it.", "The rest of the states lies in shells that aren't named, such as most elements' outer s, or in no orbital, as between the atoms. At the conduction-band bottom it is so large that the named shells are a poor description. Most metals' empty p shells aren't projected on, so their neighbours' counts and shares take in part of that weight.", "The remaining notes are on the crystal's structure and ground state.", "The magnetic order is undecided, since the lowest states are too close to rank with confidence.", "The gap depends on the order: in r²SCAN+U+rVV10 and on the same k-points, another state, with opposed spins and no net moment, has a gap that is 0.09 eV wider."]}, "run_times": {"this_property": ["Our DFT code, r²SCAN+U+rVV10 single point with density of states (37 atoms, 4×4×4 k-mesh, 9×9×9 k-mesh for the density of states, spin-polarised): 4.0 min on 16 vCPUs (Intel Xeon)."]}}